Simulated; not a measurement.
{"formula": "Mn4Si7", "space_group": "P-4c2", "property": "band gap", "method": {"name": "HSE06, without phonons or spin–orbit coupling", "program": "dft", "known_error": "In our tests on 44 magnetic insulators of 3d metals, HSE06 missed the measured gap, mostly an edge of absorption, by 0.7 eV on average, and was usually too wide."}, "notes": ["The least direct gap is taken within one spin.", "The remaining notes are on the crystal's structure and ground state.", "A real form can lie above another if it is made at high pressure or temperature. DFT can also misrank two forms, as r²SCAN puts rutile above anatase, and hcp Co above bcc.", "r²SCAN can choose the wrong magnetic order, or give one to a crystal that really has none."], "caution": "Some of these results are doubtful; see the notes after them.", "values": {"band_gap_eV": 0.94, "gap_type": "between opposite spins", "valence_top_at": "M", "conduction_bottom_at": "X", "least_direct_gap_eV": 1.32, "least_direct_gap_at": "M", "sizes_of_the_largest_moments_within_atomic_spheres_μB": {"Mn": 2.03}}, "measured": ["Measured: band gap 0.6 eV (from intrinsic conduction above 500 C, compositions MnSi1.73 to MnSi1.75).", "Measured on Mn4Si7 (P-4c2): smallest direct gap 0.9 eV (film, optical absorption)."], "structure": {"cell": {"a": 5.463, "c": 17.194}, "sites": [["Mn", "2a", 0, 0, 0.25], ["Mn", "2c", 0, 0, 0], ["Mn", "4h", 0.5, 0.5, 0.1302], ["Mn", "4i", 0, 0.5, 0.0651], ["Mn", "4i", 0, 0.5, 0.3086], ["Si", "4e", 0.3339, 0.3339, 0.25], ["Si", "8j", 0.1593, 0.3219, 0.6827], ["Si", "8j", 0.1561, 0.1977, 0.3868], ["Si", "8j", 0.2281, 0.3462, 0.9604]], "relaxed_in": "r²SCAN", "starting_structure": "a measured one from the Crystallography Open Database"}, "ground_state": {"method": "r²SCAN", "program": "dft", "energy_above_hull_meV_per_atom": 18, "band_gap_eV": 1.0, "magnetic_order": "ferrimagnetic"}, "notes_on_the_results": {"notes": ["The valence top is in the spin of the positive moments, and the conduction bottom in the other.", "The moments change markedly in HSE06: one on Mn is 2.03 μB, against 0.67 μB in r²SCAN.", "The remaining notes are on the crystal's structure and ground state.", "The crystal lies 18 meV per atom above another structure of this formula, one from our own calculations in space group C2/m."]}, "run_times": {"this_property": ["HSE06 single point with band energies (44 atoms, 16 k-points, bands at 1 k-point, spin-polarised): 17 min on 32 vCPUs (AMD EPYC).", "HSE06 single point (44 atoms, 16 k-points, spin-polarised): 15 min on 16 vCPUs (Intel Xeon).", "Together these used 13 vCPU-hours."]}}